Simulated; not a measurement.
{"formula": "Cs2SiSeS2", "space_group": "C2/m", "property": "refractive index and optical absorption", "method": {"name": "r²SCAN+rVV10 by independent particles, moved to HSE06's gap, without excitons, local fields, phonons or spin–orbit coupling", "program": "dft", "known_error": "In our tests on 54 crystals with direct gaps over 1.2 eV, it missed the refractive index measured below the gap by 3% on average, while Abbe numbers were about a quarter too high, and absorption near the edge was often only half the measured."}, "notes": ["The onsets share the error of HSE06's gap. In our tests on 150 semiconductors to which it gave 1 to 4 eV, HSE06 missed the measured gap by 0.3 eV on average, and was up to about 1 eV too narrow in ionic ones.", "Coordinates of k are in the reciprocal axes of the conventional cell.", "The remaining notes are on the crystal's structure and ground state.", "The gap in r²SCAN+rVV10 is typically 20 to 30% too narrow, by our tests."], "values": {"refractive_index_at_long_wavelengths": 1.94, "electronic_permittivity": 3.75, "refractive_index_at_589_nm": 2.0, "refractive_index_at_589_nm_by_polarisation": {"along b": 1.91, "at 15° from c": 2.02, "at 21° from a": 2.06}, "birefringence_at_long_wavelengths": 0.117, "birefringence_at_589_nm": 0.142, "abbe_number": 22, "onset_of_direct_absorption_at_1_per_μm_eV": 4.13, "onset_above_band_gap_eV": 0.36, "onset_of_direct_absorption_at_10_per_μm_eV": 4.53, "direct_absorption_at_589_nm_per_μm": 0, "efficiency_of_an_ideal_solar_cell_0.5_μm_thick_by_direct_absorption_percent": 0.0}, "structure": {"cell": {"a": 13.884, "b": 7.228, "c": 10.026, "beta": 125.58}, "sites": [["Cs", "4i", 0.0837, 0, 0.3511], ["Cs", "4i", 0.3029, 0, 0.1936], ["Si", "4i", 0.3907, 0, 0.8263], ["Se", "4i", 0.2117, 0, 0.7751], ["S", "4g", 0, 0.2765, 0], ["S", "4i", 0.393, 0, 0.6217]], "relaxed_in": "r²SCAN+rVV10", "starting_structure": "a calculated one from the Open Quantum Materials Database"}, "ground_state": {"method": "r²SCAN+rVV10", "program": "dft", "energy_above_hull_meV_per_atom": 3, "magnetic_order": "none"}, "notes_on_the_results": {"notes": ["Every transition is moved up by 0.62 eV, which makes the least direct gap 3.87 eV, as in HSE06. The band gap in HSE06 is 3.76 eV, and without phonons nothing is absorbed between the two.", "The transition across r²SCAN+rVV10's least direct gap, at the zone-boundary point k = (1, 0, −0.5), is forbidden or nearly so: its Kane energy 2|p|²/m is under 0.01 eV. The first transition at that point whose mean Kane energy is 1 eV or more lies 0.93 eV higher.", "Some polarisation reaches 1 per μm at 4.04 eV, and at 4.47 eV all of them do, a spread of 0.44 eV. The first polarisation lies nearly perpendicular to the bc plane and the last along b, 90° apart.", "Up to 11 eV, the mean ε₂, smoothed by 0.1 eV, has peaks of 4.5 at 6.7 eV, 5.7 at 7.5 eV and 7.3 at 8.1 eV."]}, "run_times": {"this_property": ["HSE06 single point with band energies (12 atoms, 16 k-points, bands at 3 k-points): 26 s on 16 vCPUs (Intel Xeon).", "r²SCAN+rVV10 single point with independent-particle optics (12 atoms, 45 k-points, 121 bands, k·p interpolation between the k-points): 2.4 min on 4 vCPUs (Intel Xeon).", "r²SCAN+rVV10 single point with independent-particle optics (12 atoms, 45 k-points, 1 k-point for the optics, 29 empty bands): 70 s on 4 vCPUs (Intel Xeon).", "Together these used 21 vCPU-minutes."]}}